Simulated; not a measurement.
{"formula": "Sc2ZrZn2", "space_group": "Cmcm", "property": "magnetic moments under pressure", "method": {"name": "r²SCAN, from cells of slightly less and more volume with the shape and atoms relaxed, at 0 K", "program": "dft", "known_error": "In our tests of r²SCAN on three strongly magnetic metals, the net moment's fall with pressure was within 12% of the measured one in two of them, but three times too small in YFe₂, and in 29 crystals whose d ln m/d ln V was 1 or more, another meta-GGA found no magnetic order in half, and typically differed by a factor of two in the rest."}, "caution": "The crystal's structure or ground state is in some doubt; see the notes after the results.", "values": {"log_moment_slope_with_log_volume": 2.05, "hydrostatic_bulk_modulus_GPa": 84.6}, "structure": {"cell": {"a": 3.337, "b": 24.52, "c": 4.764}, "sites": [["Sc", "4c", 0, 0.0466, 0.25], ["Sc", "4c", 0, 0.2353, 0.25], ["Zr", "4c", 0, 0.8531, 0.25], ["Zn", "4c", 0, 0.4506, 0.25], ["Zn", "4c", 0, 0.6417, 0.25]], "relaxed_in": "r²SCAN", "starting_structure": "a calculated one from the Alexandria database"}, "ground_state": {"method": "r²SCAN", "program": "dft", "energy_above_hull_meV_per_atom": 53, "magnetic_order": "ferromagnetic", "kind_of_order_is_decided_in_this_method": false}, "notes_on_the_results": {"notes": ["With 2% less and more volume (steps of 0.02 in ln V), and the shape and atoms relaxed, in the same magnetic order, the pressure changes by +1.76 and −1.63 GPa, which is a bulk modulus of 84.6 GPa. Each 1% of volume changes a by 0.33%, b by 0.33% and c by 0.35%.", "The integral of the spin density's size, which is 0.06 μB per atom, changes by −4.00% when squeezed and by +4.19% when stretched, so d ln m/d ln V is 2.05. The net moment changes by −0.006 and +0.004 μB per formula unit.", "The remaining notes are on the crystal's structure and ground state.", "The magnetic order is undecided, since the lowest states are too close to rank with confidence. DFT often gives a metal weak moments that the real one lacks, so this one's may not be real."]}, "run_times": {"this_property": ["r²SCAN relaxation in a fixed cell, 6 runs (10 atoms, 540 k-points, spin-polarised): from 33 s to 98 s (both of those: 3 steps) on 16 vCPUs, summing to 6.7 min."]}}